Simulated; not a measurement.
{"formula": "KCr3Se3", "space_group": "P6_3/m", "property": "magnetocrystalline anisotropy and orbital moments", "method": {"name": "r²SCAN with spin–orbit coupling, in the projected form, by second variation, without the spins' canting", "program": "dft", "known_error": "Our tests hardly cover such a crystal, and so don't give its error. r²SCAN has no unique form for spins that can tilt. On 60 random magnets with small cells, in the DFT code but with older PAW data and coarser k-meshes, the spin–orbit part in its multicollinear form, which we trust less, differed from the projected form's by a median of 21%, and had the other sign for 6."}, "notes": ["In the calculated order, spins are opposed in all of the Cr–Cr pairs at 2.85 Å and in none at 3.00 Å. The real crystal's pattern can be another.", "The anisotropy is for 0 K, and includes the dipolar energy. We haven't tested the orbital moments against measurements.", "The remaining notes are on the crystal's structure and ground state.", "r²SCAN can choose the wrong magnetic order, or give one to a crystal that really has none.", "r²SCAN puts the magnetic metals Cr, Fe and Co too low in energy beside many of their compounds, so this crystal's energy above the hull may be too high."], "caution": "Some of these results are doubtful; see the notes after them.", "values": {"anisotropy_constant_MJ_per_m3": -0.74, "anisotropy_energy_meV_per_magnetic_atom": -0.25, "easy_plane_at_right_angles_to": "c", "direction_is_clear_of_the_known_error": null, "orbital_moments_μB": {"spins along c": {"Se": 0.004}, "spins along a": {"Se": -0.001}}}, "structure": {"cell": {"a": 9.083, "c": 4.52}, "sites": [["K", "2c", "1/3", "2/3", 0.25], ["Cr", "6h", 0.0365, 0.2063, 0.25], ["Se", "6h", 0.3487, 0.2866, 0.25]], "relaxed_in": "r²SCAN", "starting_structure": "a guess, made by putting other elements into another crystal's structure, and relaxing or resizing it with learned potentials"}, "ground_state": {"method": "r²SCAN", "program": "dft", "energy_above_hull_meV_per_atom": 8, "magnetic_order": "antiferromagnetic"}, "notes_on_the_results": {"notes": ["These values may be far off, even in sign, since it is an insulator whose Cr has 4 of one spin's d orbitals, and none of the other's, over 80% full.", "Spin–orbit coupling is added to the collinear state by second variation. In r²SCAN the spin moments within atomic spheres are Cr ±3.24 μB. Without spin–orbit coupling, and on a rough k-mesh, the gap is about 0.9 eV.", "The spins come out lying in the plane at right angles to c. Along c they cost 0.248 meV per magnetic atom more, so K = −0.74 MJ/m³. In our tests on insulators semilocal functionals have missed by as much as this K, so which direction is easiest is in some doubt.", "In meV per magnetic atom, the energy along a less that along c is made of −0.160 from spin–orbit coupling in second variation and −0.088 from the dipolar fields between the atoms (without a sample's shape). Half the change in each element's spin–orbit energy is K +0.000, Cr −0.040, Se −0.119. That splits what two elements cause together equally between them, and would add up to the first part if second order were exact.", "Orbital moments are means over a site's atoms, projected on orthogonalised (Löwdin) atomic orbitals, in second variation, and positive where parallel to the atom's spin.", "The dipolar part is summed over the spin density of the run without spin–orbit coupling. It leaves out each atom's field on itself, taking an atom to be all the points that lie nearest to it. With touching spheres as the atoms, it would be −0.094 meV per magnetic atom, in place of −0.088.", "In its projected form, r²SCAN sees the spin density only along the direction that is being tested, so a tilt of the spins away from that direction has no exchange field. Symmetry lets the spins cant when they lie along some of these directions. The projected form leaves out the energy of that canting, which can exceed the whole anisotropy, and reverse its sign. Second variation in the multicollinear form, which includes canting but can also give an ion a false anisotropy, above all one of spin ½, would make the whole energy along a less that along c −0.228 meV per magnetic atom, in place of −0.248.", "The finest k-mesh has 432 points, with a smearing of 0.05 eV. The directions are compared by their free energies at that smearing. The PAW data and the cutoff, of 528 eV, are the defaults of the DFT code.", "The remaining notes are on the crystal's structure and ground state.", "Without a U, the gap in r²SCAN of a compound with moments on an open d shell can be several times too narrow."]}, "run_times": {"this_property": ["r²SCAN single point (14 atoms, 54 k-points, spin-polarised): 35 s on 4 vCPUs (Intel Xeon).", "NumPy and SciPy, dipolar sum over the spin density: 13 s on 4 vCPUs (Intel Xeon).", "r²SCAN single point with force-theorem magnetic anisotropy, continued from the converged state, 2 runs (14 atoms, 54 k-points, 432-point k-mesh for the non-self-consistent bands, spin-polarised): 4.2 to 5.2 min each on 4 vCPUs (Intel Xeon).", "Together these used 41 vCPU-minutes."]}}